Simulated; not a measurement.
{"formula": "PbWO4", "space_group": "I4_1/a", "property": "relaxed structure and ground state", "method": {"name": "r²SCANh", "program": "dft", "in_general": "The crystal is relaxed with density functional theory in a plane-wave PAW code, using r²SCANh, a hybrid of r²SCAN with a tenth of exact exchange, with spin. DFT starts from a learned potential's guess (PET-MAD or PET-OMat) where that lies near the starting structure, and from the starting structure too where the guess goes far. A few collinear magnetic orders are tried wherever a moment survives, and the relaxation keeps the starting symmetry unless such an order lowers it. All this is at 0 K, for perfectly ordered crystals, without zero-point energy, spin–orbit coupling, a Hubbard U or long-range dispersion forces. Here r²SCAN relaxes each crystal first and searches its magnetic orders. r²SCANh then relaxes it again on a coarser k-mesh, and its energy is corrected to the usual mesh by the change that r²SCAN shows between the two. That leaves an error of about 2 meV per atom in an insulator, and up to 20 in a metal. Where both functionals give a crystal no moments and a gap of over 0.15 eV, and r²SCAN shows that the coarser mesh displaces its structure, that is corrected in the same way.", "caveats": ["Spin–orbit coupling, which is left out, may narrow this gap. In our tests on 186 insulators with lead, pooled over methods from PBE and r²SCAN to hybrids and G₀W₀, it took 0.3 eV off the gap in the median, and up to 1.4."]}, "values": {"volume_Å3_per_atom": 15.0, "density_g_per_cm3": 8.39, "formation_energy_eV_per_atom": -2.05, "band_gap_eV": 4.39, "least_direct_gap_eV": 4.52, "magnetic_order": "none"}, "structure": {"origin_choice": 2, "cell": {"a": 5.476, "c": 12.008}, "sites": [["Pb", "4a", 0, 0.25, 0.125], ["W", "4b", 0, 0.25, 0.625], ["O", "16f", 0.1406, 0.0185, 0.7071]], "relaxed_in": "r²SCANh", "starting_structure": "a measured one from the Crystallography Open Database", "before_relaxation": {"space_group": "I4_1/a", "origin_choice": 2, "cell": {"a": 5.432, "c": 12.048}, "sites": [["Pb", "4a", 0, 0.25, 0.125], ["W", "4b", 0, 0.25, 0.625], ["O", "16f", 0.1416, 0.0158, 0.7092]]}}, "measured": ["Measured at 290 K: a = 5.432 Å and c = 12.048 Å (Chipaux et al., Journal of Alloys and Compounds, 2001; COD 9009813). The relaxed volume is 1.3% larger. In the measured cell, the relaxed fractional coordinates put every atom within 0.03 Å of its measured place."], "notes_on_the_results": {"notes": ["Relaxed PbWO₄: space group I4_1/a, 12 atoms in the primitive cell, 15.00 Å³ per atom, 8.39 g/cm³", "Neighbours: Pb has 8 O (4 at 2.61 and 4 at 2.65 Å) [PbO₈ triangular dodecahedron]. W has 4 O at 1.78 Å [WO₄ tetrahedron]. O has 1 W at 1.78 Å and 2 Pb at 2.61 and 2.65 Å. The shortest Pb–W distance is 3.87 Å.", "Formation energy: −2.050 eV per atom, from fcc Pb (space group Fm-3m), bcc W (space group Im-3m) and O₂ molecules.", "Magnetism: no moments.", "r²SCAN had relaxed the crystal to 15.06 Å³ per atom.", "Band gap (r²SCANh): 4.39 eV, indirect, from a point near k = (0.34, 0.4, 0) to a point near k = (0.47, 0.02, 0). The least direct gap is 4.52 eV, at a point near k = (0.46, 0.01, 0). Spin–orbit coupling, which is left out, may narrow this gap. In our tests on 186 insulators with lead, pooled over methods from PBE and r²SCAN to hybrids and G₀W₀, it took 0.3 eV off the gap in the median, and up to 1.4. On this structure r²SCAN's gap is 3.71 eV, and its least direct gap is 3.83 eV. Here k is in the reciprocal axes of the conventional cell."]}, "run_times": {"this_calculation": ["r²SCAN single point, 3 runs (12 atoms): from 2 s (16 k-points) to 41 s (75 k-points, spin-polarised) on 4 vCPUs (Intel Xeon), summing to 50 s.", "r²SCAN relaxation (12 atoms, 75 k-points, 6 steps): 65 s on 4 vCPUs (Intel Xeon).", "r²SCAN relaxation (12 atoms, 200 k-points, 2 steps): 13 s on 16 vCPUs (Intel Xeon).", "r²SCANh relaxation (12 atoms, 16 k-points, 4 steps): 96 s on 16 vCPUs (Intel Xeon).", "r²SCAN single point with band energies, 3 runs (12 atoms, 75 k-points): from 4 s (bands at 15 k-points) to 10 s (bands at 51 k-points) on 4 vCPUs (Intel Xeon), summing to 22 s.", "r²SCANh single point with band energies (12 atoms, 32 k-points, bands at 3 k-points): 63 s on 16 vCPUs (Intel Xeon).", "Together these used 55 vCPU-minutes."]}}